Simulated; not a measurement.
{"formula": "MgNi3C", "space_group": "Pm-3m", "property": "magnetic moments under pressure", "method": {"name": "r²SCAN, from cells of slightly less and more volume with the shape and atoms relaxed, at 0 K", "program": "dft", "known_error": "In our tests of r²SCAN on three strongly magnetic metals, the net moment's fall with pressure was within 12% of the measured one in two of them, but three times too small in YFe₂, and in 29 crystals whose d ln m/d ln V was 1 or more, another meta-GGA found no magnetic order in half, and typically differed by a factor of two in the rest."}, "caution": "Some of these results are doubtful; see the notes after them.", "structure": {"cell": {"a": 3.784}, "sites": [["Mg", "1a", 0, 0, 0], ["Ni", "3c", 0, 0.5, 0.5], ["C", "1b", 0.5, 0.5, 0.5]], "relaxed_in": "r²SCAN", "starting_structure": "a calculated one from the Materials Project"}, "values": {"log_moment_slope_with_log_volume": 1.95, "hydrostatic_bulk_modulus_GPa": 188}, "measured": ["Measured: bulk modulus 156.9 GPa (powder, synchrotron XRD in a diamond anvil cell to 32 GPa)."], "ground_state": {"method": "r²SCAN", "program": "dft", "energy_above_hull_meV_per_atom": 53, "magnetic_order": "ferromagnetic", "kind_of_order_is_decided_in_this_method": false}, "notes_on_the_results": {"notes": ["With 2% less and more volume (steps of 0.02 in ln V), and the shape and atoms relaxed, in the same magnetic order, the pressure changes by +3.92 and −3.59 GPa, which is a bulk modulus of 188 GPa.", "The integral of the spin density's size, which is 0.12 μB per atom, changes by −3.98% when squeezed and by +3.81% when stretched, so d ln m/d ln V is 1.95. The net moment changes by −0.019 and +0.017 μB per formula unit.", "Its elastic constants didn't settle whether the structure is mechanically stable, and these results are for it with its symmetry kept.", "The remaining notes are on the crystal's structure and ground state.", "The magnetic order is undecided, since the lowest states are too close to rank with confidence. DFT often gives a metal weak moments that the real one lacks, so this one's may not be real."]}, "run_times": {"this_property": ["r²SCAN relaxation in a fixed cell, 3 runs (5 atoms, 1,458 k-points, spin-polarised, 1 step): 15 to 17 s each on 4 vCPUs (AMD EPYC), summing to 48 s."]}}